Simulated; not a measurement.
{"material": "amorphous SiO₂/largely crystalline HfO₂ with an oxide layer of 50% Al and 50% Hg", "family": "dipole layers between amorphous silica and largely crystalline hafnia", "design": {"dopant": "Hg", "codopant": "Al", "share": 50}, "added_cations_1e14_per_cm2": {"Al": 3.63, "Hg": 3.63}, "method": "Learned potentials made this structure. NEP89 quenched the two films, and PET-MAD relaxed them, and then, with every mass set to 25 u, melted the middle of the stack at 5000 K, held it at 3200 K for 4.5 ps, cooled it to 1400 K in 9 ps and then to 100 K, and relaxed it. r²SCAN at 500 eV (PAW, Γ point, dipole correction) then relaxed it for up to 12 steps, towards 0.12 eV/Å. Atoms tagged 0 stayed where the potentials put them, and those tagged 2 moved as one body. The undoped stacks' and crystalline oxides' values were calculated beforehand in the DFT code, with the same PAW files. A threshold shift is the vacuum step of a blank, which is the same stack with a layer of HfO₂, less this stack's.", "check_against_measurements": "This method missed its check: for six elements, differences between mean shifts were 0.32 V off, where 0.25 was allowed and predicting no change gives 0.44. That supports a large change's direction, and not its size. The other quantities are unchecked. Measured with Al alone, in other stacks: +40 mV for each 10¹⁴/cm² (Suarez-Segovia et al., IEEE Electron Device Letters), and +0.12 V for 0.56 nm of its oxide (Zheng et al., IEEE Transactions on Electron Devices, 2022). No measured shift was compared for Hg.", "limits": "There is no silicon channel, gate metal or fixed charge, and the layer was put at the interface by hand. The potentials have no explicit long-range electrostatics. PET-MAD's energies favour large dipoles more than r²SCAN's do, so it probably exaggerates differences between layers. The slab's free faces can set its gap. The melt's height is fixed by an assumed volume for each oxide, which the added thickness mostly repeats.", "note": "This is one small glass. Its step scatters from glass to glass by 0.6 to 1.2 V, depending on the layer, so only the mean of many is a prediction. A state's shares are as the DFT code divides it among the atoms, and another division would give other shares.", "zero_of_the_shifts": "The blank only adds HfO₂ to HfO₂, which should shift nothing, yet its vacuum step lies 0.26 ± 0.05 V from that of the stack with no layer, for an unknown cause. So the zero of these shifts is unsure by about that much, and those from the blank were mostly more negative than the measured ones.", "threshold_shift_of_all_cells_V": {"mean": -0.323, "standard_error": 0.075, "cells": 103, "mean_from_the_stack_with_no_layer": -0.052}, "r2SCAN": {"vacuum_step_hafnia_less_silica_eV": -1.006, "slab_gap_eV": 2.538, "highest_filled_state_shares": {"Si": 0.0, "O": 0.95, "Hf": 0.05, "Al": 0.0, "Hg": 0.0}, "lowest_empty_state_shares": {"Si": 0.04, "O": 0.5, "Hf": 0.01, "Al": 0.01, "Hg": 0.44}, "threshold_shift_V": -0.906, "largest_force_left_eV_per_angstrom": 0.094, "dopants": {"Al": {"effective_coordination_number": 4.64, "oxygen_bond_angstrom": 1.833, "share_of_its_oxygens_on_Si": 0.5, "share_of_its_oxygens_on_Hf": 0.62}, "Hg": {"effective_coordination_number": 2.36, "oxygen_bond_angstrom": 2.075, "share_of_its_oxygens_on_Si": 1.0, "share_of_its_oxygens_on_Hf": 0.11}}, "Si_O_Si_bridges": 41, "oxygens_on_one_Si": 15, "O_O_bonds": 0}, "structure_from_the_learned_potentials": {"cell_angstrom": [10.5, 10.5, 29.0], "elements": "Si Si O O O O Si Si O Si Si Si O O Si O O O O O Si Si Si O Si Si O O Si Si O Si O O O O O Si Si O O O O O O O O O O O Si O Si O O O Si O O O Si O O O O O O O O Si Si O O O O O O O O Hf Hf O Hf Hf O O Hf O O Hf Hf O O O Hf O O O O O O O Hf O O Hf Hf Hf Hf O O Hf Hf O O O Hf Hf O O O O O O Hf O O Hf Hf O O O O Hf O O Hf O O O Hf O Hf O O Al Hg O O Hg O O Al O Hg O Al Hg O O O Al", "tags": "010100010111011111010101011000001110111100011011101101011010000110011010122222112222222112211212121211111112222112212221112122121212211111221111111111111111111111", "positions_angstrom": [[0.085, 1.847, 6.412], [0.976, 8.129, 9.466], [5.733, 1.923, 9.074], [2.896, 1.12, 10.753], [9.48, 2.924, 5.781], [9.494, 8.159, 6.352], [8.336, 3.964, 6.408], [10.107, 9.711, 11.462], [6.788, 7.422, 6.122], [3.068, 2.668, 11.22], [6.905, 1.189, 9.939], [3.431, 10.377, 15.268], [6.843, 3.628, 5.833], [3.886, 6.287, 16.137], [5.736, 8.972, 13.818], [3.311, 9.095, 16.305], [5.288, 8.997, 12.144], [9.022, 9.29, 10.348], [8.656, 5.58, 6.303], [7.878, 8.073, 17.769], [0.212, 9.227, 6.703], [0.144, 3.956, 11.476], [4.4, 2.756, 8.679], [1.62, 3.31, 11.62], [8.275, 7.118, 6.784], [8.632, 7.787, 9.836], [7.258, 7.633, 10.747], [4.267, 8.167, 5.34], [3.259, 9.254, 6.091], [3.869, 7.798, 8.459], [1.657, 8.867, 5.98], [5.261, 3.991, 6.094], [9.498, 3.248, 12.409], [7.479, 3.634, 14.867], [4.578, 4.85, 14.117], [4.216, 2.88, 5.469], [4.75, 10.2, 14.334], [8.817, 1.796, 12.242], [5.964, 8.708, 10.723], [3.676, 3.452, 9.932], [1.594, 2.156, 5.863], [10.28, 0.24, 6.216], [2.362, 7.375, 8.887], [4.833, 8.066, 9.734], [1.022, 9.063, 10.873], [8.092, 7.309, 8.404], [8.358, 1.471, 9.276], [2.104, 10.224, 14.363], [8.469, 1.37, 13.734], [3.715, 9.208, 7.661], [8.095, 2.091, 15.16], [0.259, 5.478, 11.965], [5.203, 6.975, 6.02], [9.37, 2.216, 16.091], [8.313, 3.641, 7.988], [7.321, 1.857, 11.461], [8.691, 9.2, 14.201], [0.012, 2.103, 8.013], [10.183, 7.137, 9.786], [4.516, 6.73, 7.459], [3.172, 1.799, 6.14], [5.078, 5.465, 5.394], [3.427, 1.845, 7.751], [5.352, 7.47, 18.112], [10.005, 3.67, 10.002], [3.462, 0.288, 5.583], [4.916, 3.97, 7.706], [9.857, 9.218, 13.008], [6.484, 10.144, 10.083], [9.313, 2.744, 8.882], [4.976, 6.198, 14.943], [0.502, 9.185, 8.321], [0.402, 9.296, 19.889], [4.356, 4.009, 21.847], [1.879, 2.253, 23.604], [4.688, 5.758, 23.658], [9.938, 2.251, 23.659], [1.88, 5.756, 23.605], [8.051, 0.422, 17.946], [10.423, 5.796, 17.307], [3.245, 9.255, 22.131], [7.128, 9.257, 23.603], [5.833, 7.504, 23.233], [0.582, 4.0, 23.234], [4.356, 0.506, 21.848], [1.828, 7.506, 21.646], [0.581, 7.502, 23.233], [6.421, 8.788, 15.652], [0.108, 7.753, 17.94], [0.584, 0.501, 23.234], [8.496, 9.254, 22.131], [8.596, 5.85, 16.571], [5.703, 9.278, 19.854], [9.608, 0.503, 21.846], [4.131, 2.059, 18.172], [7.078, 7.502, 21.646], [6.772, 1.351, 15.682], [1.879, 9.254, 23.604], [0.548, 5.73, 19.346], [7.13, 5.757, 23.606], [8.235, 2.225, 19.946], [2.959, 9.145, 20.023], [6.972, 4.064, 19.489], [5.668, 5.664, 19.801], [5.519, 0.192, 17.74], [1.446, 7.544, 19.611], [1.661, 3.973, 19.458], [3.245, 5.758, 22.132], [5.831, 0.504, 23.234], [4.687, 9.254, 23.658], [7.126, 2.254, 23.603], [4.232, 9.167, 18.419], [9.474, 9.356, 18.35], [9.939, 5.752, 23.656], [1.828, 4.005, 21.648], [3.548, 1.404, 16.007], [8.495, 2.252, 22.132], [8.496, 5.752, 22.131], [4.685, 2.258, 23.66], [8.246, 9.258, 20.002], [5.693, 2.269, 19.418], [6.449, 6.044, 15.606], [9.606, 4.0, 21.848], [0.471, 2.318, 19.726], [3.246, 2.257, 22.131], [7.078, 0.504, 21.647], [3.014, 2.252, 19.952], [5.83, 4.006, 23.235], [9.558, 2.281, 18.108], [7.076, 4.006, 21.648], [8.145, 5.787, 19.933], [1.828, 0.507, 21.646], [9.607, 7.503, 21.844], [6.877, 7.467, 19.531], [5.004, 7.477, 13.993], [2.999, 5.682, 19.986], [6.807, 0.513, 19.544], [0.151, 0.486, 18.009], [4.357, 7.506, 21.845], [9.938, 9.252, 23.658], [1.5, 0.538, 19.588], [0.417, 3.848, 17.711], [4.298, 5.708, 18.334], [7.295, 9.389, 13.401], [4.088, 2.744, 12.49], [7.257, 4.593, 16.462], [6.081, 3.274, 13.097], [9.941, 0.833, 11.56], [5.762, 4.388, 17.561], [2.557, 0.199, 12.485], [8.767, 9.883, 15.661], [3.18, 3.886, 17.991], [7.014, 10.319, 16.481], [2.999, 0.417, 18.261], [3.822, 3.154, 14.992], [8.727, 7.583, 14.657], [7.572, 7.396, 16.116], [9.754, 6.362, 13.409], [8.084, 3.699, 17.834], [1.166, 6.468, 15.913], [2.797, 7.414, 18.099], [2.548, 7.436, 16.338]]}, "structure_after_r2SCAN": {"cell_angstrom": [10.5, 10.5, 29.0], "elements": "Si Si O O O O Si Si O Si Si Si O O Si O O O O O Si Si Si O Si Si O O Si Si O Si O O O O O Si Si O O O O O O O O O O O Si O Si O O O Si O O O Si O O O O O O O O Si Si O O O O O O O O Hf Hf O Hf Hf O O Hf O O Hf Hf O O O Hf O O O O O O O Hf O O Hf Hf Hf Hf O O Hf Hf O O O Hf Hf O O O O O O Hf O O Hf Hf O O O O Hf O O Hf O O O Hf O Hf O O Al Hg O O Hg O O Al O Hg O Al Hg O O O Al", "tags": "010100010111011111010101011000001110111100011011101101011010000110011010122222112222222112211212121211111112222112212221112122121212211111221111111111111111111111", "positions_angstrom": [[0.085, 1.847, 6.412], [0.96, 8.085, 9.442], [5.733, 1.923, 9.074], [2.979, 0.871, 10.58], [9.48, 2.924, 5.781], [9.494, 8.159, 6.352], [8.336, 3.964, 6.408], [10.091, 9.558, 11.484], [6.788, 7.422, 6.122], [3.091, 2.383, 11.159], [6.907, 1.146, 9.914], [3.281, 9.956, 15.172], [6.843, 3.628, 5.833], [3.762, 5.899, 16.033], [5.654, 8.594, 13.798], [3.079, 8.655, 16.178], [5.206, 8.789, 12.128], [9.014, 9.223, 10.331], [8.656, 5.58, 6.303], [7.729, 7.595, 17.652], [0.212, 9.227, 6.703], [0.205, 3.712, 11.529], [4.4, 2.756, 8.679], [1.622, 2.947, 11.598], [8.275, 7.118, 6.784], [8.628, 7.723, 9.843], [7.257, 7.559, 10.746], [4.267, 8.167, 5.34], [3.259, 9.254, 6.091], [3.869, 7.798, 8.459], [1.657, 8.867, 5.98], [5.261, 3.991, 6.094], [9.549, 3.04, 12.483], [7.394, 3.18, 14.828], [4.339, 4.462, 14.023], [4.216, 2.88, 5.469], [4.676, 9.804, 14.366], [8.829, 1.614, 12.241], [5.962, 8.635, 10.724], [3.668, 3.35, 9.977], [1.594, 2.156, 5.863], [10.28, 0.24, 6.216], [2.362, 7.375, 8.887], [4.854, 8.026, 9.703], [1.007, 8.946, 10.88], [8.092, 7.309, 8.404], [8.349, 1.446, 9.222], [2.049, 9.86, 14.143], [8.415, 1.026, 13.659], [3.715, 9.208, 7.661], [8.018, 1.636, 15.119], [0.456, 5.211, 12.047], [5.203, 6.975, 6.02], [9.298, 1.745, 16.034], [8.313, 3.641, 7.988], [7.368, 1.757, 11.431], [8.608, 8.827, 14.145], [0.012, 2.103, 8.013], [10.179, 7.068, 9.773], [4.516, 6.73, 7.459], [3.172, 1.799, 6.14], [5.078, 5.465, 5.394], [3.427, 1.845, 7.751], [5.22, 6.973, 18.018], [9.983, 3.591, 10.067], [3.462, 0.288, 5.583], [4.916, 3.97, 7.706], [9.777, 8.94, 12.967], [6.464, 10.102, 10.119], [9.313, 2.744, 8.882], [4.828, 5.796, 14.82], [0.502, 9.185, 8.321], [0.254, 8.787, 19.799], [4.215, 3.483, 21.747], [1.738, 1.728, 23.505], [4.547, 5.232, 23.559], [9.797, 1.725, 23.559], [1.738, 5.23, 23.505], [7.915, -0.065, 17.874], [10.272, 5.291, 17.228], [3.104, 8.729, 22.032], [6.987, 8.731, 23.503], [5.692, 6.978, 23.133], [0.441, 3.475, 23.134], [4.215, -0.02, 21.748], [1.687, 6.98, 21.546], [0.44, 6.976, 23.133], [6.324, 8.33, 15.546], [-0.03, 7.247, 17.844], [0.443, -0.024, 23.134], [8.355, 8.728, 22.032], [8.455, 5.385, 16.46], [5.548, 8.784, 19.754], [9.467, -0.023, 21.747], [3.984, 1.558, 18.074], [6.937, 6.976, 21.546], [6.686, 0.894, 15.605], [1.738, 8.728, 23.505], [0.405, 5.227, 19.256], [6.989, 5.231, 23.506], [8.093, 1.716, 19.851], [2.813, 8.626, 19.921], [6.829, 3.564, 19.39], [5.519, 5.152, 19.698], [5.387, -0.316, 17.623], [1.303, 7.04, 19.52], [1.532, 3.471, 19.362], [3.104, 5.232, 22.032], [5.69, -0.021, 23.134], [4.546, 8.729, 23.558], [6.985, 1.728, 23.504], [4.092, 8.665, 18.321], [9.342, 8.852, 18.257], [9.798, 5.226, 23.556], [1.687, 3.479, 21.549], [3.371, 0.983, 15.932], [8.354, 1.726, 22.033], [8.354, 5.227, 22.031], [4.544, 1.732, 23.56], [8.099, 8.734, 19.901], [5.56, 1.769, 19.295], [6.307, 5.585, 15.473], [9.465, 3.475, 21.748], [0.338, 1.812, 19.648], [3.104, 1.731, 22.032], [6.937, -0.022, 21.547], [2.876, 1.746, 19.847], [5.689, 3.48, 23.135], [9.43, 1.786, 18.051], [6.935, 3.48, 21.549], [8.007, 5.283, 19.814], [1.687, -0.019, 21.547], [9.466, 6.978, 21.744], [6.742, 6.964, 19.429], [4.921, 7.08, 13.862], [2.858, 5.172, 19.875], [6.661, 0.011, 19.457], [0.013, -0.014, 17.93], [4.216, 6.981, 21.745], [9.797, 8.726, 23.558], [1.362, 0.027, 19.496], [0.29, 3.353, 17.635], [4.159, 5.219, 18.228], [7.212, 9.024, 13.358], [4.09, 2.312, 12.444], [7.114, 4.142, 16.385], [5.962, 2.824, 13.221], [9.98, 0.67, 11.591], [5.636, 3.924, 17.446], [2.666, -0.124, 12.302], [8.665, 9.482, 15.612], [3.049, 3.387, 17.874], [6.891, 9.858, 16.409], [2.867, -0.092, 18.171], [3.575, 2.779, 14.934], [8.649, 7.203, 14.578], [7.454, 6.919, 15.996], [9.84, 6.058, 13.422], [7.959, 3.224, 17.74], [1.004, 5.978, 15.817], [2.653, 6.928, 17.997], [2.378, 6.973, 16.244]]}, "run_times": ["melt and quench of 2 cells with the learned potential PET-MAD, 64 runs (162 atoms): 2,296 to 6,358 s each on 4 vCPUs (AMD EPYC, Intel Xeon).", "r²SCAN relaxation, 126 runs (162 atoms): 115 to 1,462 s each on 16 vCPUs (AMD EPYC, Intel Xeon).", "HSE06 single point, 4 runs (162 atoms): 617 to 666 s each on 16 vCPUs (AMD EPYC)."]}